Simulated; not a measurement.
{"formula": "Ca3CoC4", "space_group": "C2/m", "property": "orbital make-up of the electronic states", "method": {"name": "r²SCAN, with Löwdin's projections of the states", "program": "our DFT code", "known_error": "In our tests on 61 crystals, our DFT code and VASP agreed within 0.05 eV on a centre and 1 point on a share nine times in ten, but another choice of orbitals often changes a share by 10 to 60% of itself, and typically moves a centre by 0.1 eV, or by 0.3 for an early metal's d and 0.7 for a metal's p."}, "notes": ["Our DFT code projects the states on free atoms' orbitals, made orthogonal by Löwdin's method, and our own script averages over energy, so counts and shares are approximate.", "A shell's centre is the mean energy of the middle 80% of its filled states, over all its element's atoms, and its marks are the means around their 10% and 90% points. Its count includes its share of the bonds, so a formally empty shell has one too.", "Energies are from the Fermi level, and states are counted down to −12 eV, or −17 for C 2p. A shell may have gaps between its marks, so its centre is a mean and needn't be a level. Weight in a distant band can pull a mark far out, and the centre too.", "Densities of states are of both spins, and are converged to about 5%, except beside narrow peaks and in dips. Those at the Fermi level are averaged over about 0.1 eV, so beside a steep edge they take in its tail.", "The rest of the states lies in shells that aren't named, such as most elements' outer s, or in no orbital, as between the atoms. Most metals' empty p shells aren't projected on, so their neighbours' counts and shares take in part of that weight.", "The empty d shell of Ca is projected on for the shares, and not for the counts.", "The d shell of Ca is wide enough to take in part of the neighbours' states, so its weight at the Fermi level can be too high.", "The remaining notes are on the crystal's structure and ground state.", "r²SCAN puts the magnetic metals Cr, Fe and Co too low in energy beside many of their compounds, so one that has been made can seem unstable, most of all where that element is among its competing phases.", "r²SCAN can give a metal moments that are too large, or that the real one lacks, and can choose the wrong order."], "values": {"filled_shells": {"Co 3d": {"electrons_per_atom": 8.0, "centre_eV": -1.77, "lower_mark_eV": -4.1, "upper_mark_eV": -0.9}, "C 2p": {"electrons_per_atom": 3.5, "centre_eV": -4.87, "lower_mark_eV": -9.7, "upper_mark_eV": -2.0}}, "states_at_the_fermi_level_per_eV_per_atom": 0.17, "mean_states_per_eV_per_atom_in_ranges_from_the_fermi_level": {"−1.5 to 0 eV": 0.43, "−0.3 to 0 eV": 0.19, "0 to 0.3 eV": 0.17, "0 to 1.5 eV": 0.32}, "shares_at_the_fermi_level_percent": {"C 2p": 39, "Ca 3d": 34, "Co 3d": 12, "the rest": 15}, "states_at_the_fermi_level_per_eV_per_atom_of_its_element": {"Ca 3d": 0.15, "Co 3d": 0.16, "C 2p": 0.13}}, "structure": {"cell": {"a": 15.151, "b": 3.585, "c": 4.651, "beta": 103.85}, "sites": [["Ca", "2a", 0, 0, 0], ["Ca", "4i", 0.1704, 0, 0.7094], ["Co", "2d", 0, 0.5, 0.5], ["C", "4i", 0.3438, 0, 0.8262], ["C", "4i", 0.4051, 0, 0.6716]], "relaxed_in": "r²SCAN", "starting_structure": "a calculated one from the Alexandria database"}, "ground_state": {"method": "r²SCAN", "program": "our DFT code", "energy_above_hull_meV_per_atom": 84, "magnetic_order": "antiferromagnetic"}, "notes_on_the_results": {"notes": ["Within 1.5 eV of the Fermi level the density of states, per eV and atom and averaged over about 0.1 eV, is highest (1.04) at −1.40 eV. It stays above half of that from −2.12 to −1.07 eV, which reaches beyond those 1.5 eV. Within 1.5 eV of the Fermi level it is lowest (0.14) at −0.90 eV."]}, "run_times": {"this_property": ["Our DFT code, r²SCAN single point with density of states, 2 runs (16 atoms, 400 k-points, 2,888-point k-mesh for the density of states, spin-polarised): 4.0 to 4.4 min each on 16 vCPUs (AMD EPYC).", "Of these, the runs added for the analysis of the shells (methods run: r²SCAN) used 64 vCPU-minutes.", "Of these, the runs added for the analysis of the Fermi level (methods run: r²SCAN) used 71 vCPU-minutes.", "A calculation may also rest on runs that weren't added for it."]}}